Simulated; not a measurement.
{"formula": "C17H19ClN2O", "space_group": "P-1", "property": "refractive index and optical absorption", "method": {"name": "r²SCAN+rVV10 by independent particles, moved to HSE06's gap, without excitons, local fields, phonons or spin–orbit coupling", "program": "dft", "known_error": "In our tests on three crystals of molecules or rare-gas atoms the refractive index was 6 to 9% too high, partly because their relaxed cells are denser than the measured ones."}, "notes": ["Local fields, which are strong in a molecule or a molecular ion, would lower the index most along its bonds, and can halve the birefringence, though they hardly changed a carbonate's.", "The onsets rest on HSE06's gap, which is too narrow in such crystals, and leave out excitons, which lower a real edge and so take back much of that error, or reverse it. In our two tests, that gap lay 0.3 and 0.4 eV above the measured edge of absorption.", "Coordinates of k are in the reciprocal axes of the conventional cell."], "caution": "The crystal's structure or ground state is in some doubt; see the notes after the results.", "structure": {"cell": {"a": 6.848, "b": 9.167, "c": 12.255, "alpha": 95.59, "beta": 106.62, "gamma": 94.97}, "sites": [["C", "2i", 0.0221, 0.3034, 0.4913], ["C", "2i", 0.0173, 0.2521, 0.8405], ["C", "2i", 0.0356, 0.7025, 0.271], ["C", "2i", 0.0369, 0.8945, 0.1453], ["C", "2i", 0.1317, 0.8081, 0.3679], ["C", "2i", 0.14, 0.9972, 0.238], ["C", "2i", 0.1764, 0.7659, 0.4896], ["C", "2i", 0.1815, 0.951, 0.3475], ["C", "2i", 0.211, 0.1519, 0.2243], ["C", "2i", 0.2591, 0.9009, 0.5804], ["C", "2i", 0.2997, 0.5652, 0.0267], ["C", "2i", 0.3381, 0.657, 0.5089], ["C", "2i", 0.3595, 0.5184, 0.1355], ["C", "2i", 0.3649, 0.711, 0.0159], ["C", "2i", 0.4782, 0.6146, 0.2297], ["C", "2i", 0.4607, 0.2405, 0.7827], ["C", "2i", 0.483, 0.808, 0.1101], ["H", "2i", -0.0059, 0.9228, 0.0585], ["H", "2i", 0.0112, 0.6658, 0.5955], ["H", "2i", 0.088, 0.4886, 0.7973], ["H", "2i", 0.0908, 0.4017, 0.5518], ["H", "2i", 0.1341, 0.2238, 0.5006], ["H", "2i", 0.144, 0.1763, 0.137], ["H", "2i", 0.1506, 0.9829, 0.5715], ["H", "2i", 0.1711, 0.2335, 0.2831], ["H", "2i", 0.2561, 0.0337, 0.4204], ["H", "2i", 0.2871, 0.5568, 0.4478], ["H", "2i", 0.2814, 0.8661, 0.6655], ["H", "2i", 0.3099, 0.4056, 0.1434], ["H", "2i", 0.378, 0.1683, 0.2429], ["H", "2i", 0.3683, 0.6266, 0.5958], ["H", "2i", 0.4066, 0.954, 0.578], ["H", "2i", 0.3676, 0.1651, 0.7091], ["H", "2i", 0.4826, 0.7082, 0.5004], ["H", "2i", 0.4689, 0.0801, 0.9009], ["H", "2i", 0.4768, 0.4227, 0.6865], ["O", "2i", 0.0093, 0.4382, 0.7167], ["N", "2i", 0.1281, 0.342, 0.9398], ["N", "2i", 0.1798, 0.4749, 0.9278], ["Cl", "2i", 0.2969, 0.773, 0.8822]], "relaxed_in": "r²SCAN+rVV10", "starting_structure": "a measured one from the Crystallography Open Database"}, "values": {"refractive_index_at_long_wavelengths": 1.89, "electronic_permittivity": 3.57, "refractive_index_at_589_nm": 2.09, "refractive_index_at_589_nm_by_polarisation": {"at 18° from a": 1.58, "at 41° from c": 1.96, "at 54° from b": 2.6}, "birefringence_at_long_wavelengths": 0.64, "birefringence_at_589_nm": 1.019, "abbe_number": null, "onset_of_direct_absorption_at_1_per_μm_eV": 2.55, "onset_above_band_gap_eV": 0.02, "onset_of_direct_absorption_at_10_per_μm_eV": 2.64, "direct_absorption_at_589_nm_per_μm": 0, "efficiency_of_an_ideal_solar_cell_0.5_μm_thick_by_direct_absorption_percent": 10.9}, "ground_state": {"method": "r²SCAN+rVV10", "program": "dft", "energy_above_hull_meV_per_atom": 214, "magnetic_order": "none"}, "notes_on_the_results": {"notes": ["Every transition is moved up by 0.68 eV, which makes the least direct gap 2.53 eV, as in HSE06. That is also its band gap.", "The transition across r²SCAN+rVV10's least direct gap, at the zone-boundary point k = (0.5, −0.5, 0), is forbidden or nearly so: its Kane energy 2|p|²/m is under 0.01 eV. The first transition at that point whose mean Kane energy is 1 eV or more lies 0.69 eV higher.", "Some polarisation reaches 1 per μm at 2.54 eV, and each has done so by 3.35 eV. But they don't all reach it at once until 4.68 eV.", "Up to 10 eV, the mean ε₂, smoothed by 0.1 eV, has 7 peaks, of which the lowest in energy and the most prominent are 4.1 at 2.8 eV, 4.4 at 3.4 eV, 3.0 at 5.6 eV and 1.8 at 6.6 eV.", "The mean index rises by 0.5281 from 656 to 486 nm, for an Abbe number of 2.1, which doesn't count, since the crystal absorbs at or near those wavelengths.", "Sunlight (AM1.5G) offers 5.8 mA/cm² above the band gap of 2.53 eV, of which a film 500 nm thick on a mirror, with no reflection at its front, absorbs 5.3. With only the radiative loss of a perfect absorber with that gap, a film's efficiency would be 10.9%.", "The remaining notes are on the crystal's structure and ground state.", "Its volume ends 8% smaller than in the measured structure from which it began. The calculation leaves out thermal and zero-point expansion.", "In our tests on crystals of molecules, so narrow a gap in r²SCAN+rVV10 was typically 25 to 40% narrower than HSE06's, which may itself be too narrow."]}, "run_times": {"this_property": ["HSE06 single point with band energies (80 atoms, 12 k-points, bands at 7 k-points): 64 s on 32 vCPUs (Intel Xeon).", "r²SCAN+rVV10 single point with independent-particle optics (80 atoms, 24 k-points, 12-point k-mesh for the optics, 293 bands, k·p interpolation between the k-points): 1.9 min on 16 vCPUs (Intel Xeon).", "r²SCAN+rVV10 single point with independent-particle optics (80 atoms, 24 k-points, 1 k-point for the optics, 102 empty bands): 33 s on 16 vCPUs (AMD EPYC).", "Together these used 73 vCPU-minutes."]}}